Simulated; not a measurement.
{"material": "amorphous SiO₂/largely crystalline HfO₂ with an oxide layer of 75% Ti and 25% Tb", "family": "dipole layers between amorphous silica and largely crystalline hafnia", "design": {"dopant": "Tb", "codopant": "Ti", "share": 75}, "added_cations_1e14_per_cm2": {"Tb": 1.81, "Ti": 5.44}, "method": "Learned potentials made this structure. NEP89 quenched the two films, and PET-MAD relaxed them, and then, with every mass set to 25 u, melted the middle of the stack at 5000 K, held it at 3200 K for 4.5 ps, cooled it to 1400 K in 9 ps and then to 100 K, and relaxed it. r²SCAN in our DFT code at 500 eV (PAW, Γ point, dipole correction) then relaxed it for up to 12 steps, towards 0.12 eV/Å. Atoms tagged 0 stayed where the potentials put them, and those tagged 2 moved as one body. The undoped stacks' and crystalline oxides' values were calculated beforehand in our DFT code, with the same PAW files. A threshold shift is the vacuum step of a blank, which is the same stack with a layer of HfO₂, less this stack's. The learned potential is poor for open 4f shells, so it melted Y in place of Tb, and only the DFT relaxation tells the two apart. There Tb is trivalent, with its 4f electrons held in the core, so their levels are left out of the gap.", "check_against_measurements": "This method missed its check: for six elements, differences between mean shifts were 0.32 V off, where 0.25 was allowed and predicting no change gives 0.44. That supports a large change's direction, and not its size. The other quantities are unchecked. No measured shift was compared for Tb. Measured with Ti alone, in other stacks: about +0.25 V for 1 nm of its oxide (Maeng et al., Applied Physics Letters 96, 082905, 2010).", "limits": "There is no silicon channel, gate metal or fixed charge, and the layer was put at the interface by hand. The potentials have no explicit long-range electrostatics. PET-MAD's energies favour large dipoles more than r²SCAN's do, so it probably exaggerates differences between layers. The slab's free faces can set its gap. The melt's height is fixed by an assumed volume for each oxide, which the added thickness mostly repeats.", "note": "This is one small glass. Its step scatters from glass to glass by 0.6 to 1.2 V, depending on the layer, so only the mean of many is a prediction. A state's shares are as our DFT code divides it among the atoms, and another division would give other shares.", "caution": "Some of these results are doubtful; see the notes after them.", "zero_of_the_shifts": "The blank only adds HfO₂ to HfO₂, which should shift nothing, yet its vacuum step lies 0.26 ± 0.05 V from that of the stack with no layer, for an unknown cause. So the zero of these shifts is unsure by about that much, and those from the blank were mostly more negative than the measured ones. This layer's mean shift is negative from the blank and positive from the stack with no layer, so the calculation doesn't show which way it moves a threshold.", "threshold_shift_of_all_cells_V": {"mean": -0.127, "standard_error": 0.06, "cells": 128, "mean_from_the_stack_with_no_layer": 0.138}, "r2SCAN": {"vacuum_step_hafnia_less_silica_eV": -2.938, "slab_gap_eV": 0.213, "highest_filled_state_shares": {"O": 0.92, "Si": 0.08, "Hf": 0.0, "Ti": 0.0, "Tb": 0.0}, "lowest_empty_state_shares": {"O": 0.21, "Si": 0.0, "Hf": 0.02, "Ti": 0.76, "Tb": 0.0}, "threshold_shift_V": 1.368, "largest_force_left_eV_per_angstrom": 0.288, "dopants": {"Tb": {"effective_coordination_number": 4.88, "oxygen_bond_angstrom": 2.223, "share_of_its_oxygens_on_Si": 0.11, "share_of_its_oxygens_on_Hf": 0.56}, "Ti": {"effective_coordination_number": 3.98, "oxygen_bond_angstrom": 1.835, "share_of_its_oxygens_on_Si": 0.2, "share_of_its_oxygens_on_Hf": 0.4}}, "Si_O_Si_bridges": 46, "oxygens_on_one_Si": 4, "O_O_bonds": 0}, "structure_from_the_learned_potentials": {"cell_angstrom": [10.5, 10.5, 29.0], "elements": "O Si Si O O Si Si O O Si O O O O O O Si Si O O O O O Si O O O O O Si O O Si Si Si O O O O O Si O Si O O Si O Si O O O O O O Si Si Si O Si O Si O O O O O Si Si Si O O O O O O O Hf O O Hf Hf O Hf O Hf O O Hf O O O Hf O O Hf O Hf O O Hf O O O O Hf O O O Hf Hf O O O Hf O Hf O Hf O O O Hf O Hf O Hf O O O Hf O O Hf O O Hf O Hf O O O Hf O O Ti O O Ti O Ti O O O Tb O O Ti Ti O O O O Tb O Ti O O", "tags": "01110110100100100000110011110000010110001101001101000110001101001101100012212112121121211212222111121122221221122221211121122112121112212211212211111111111111111111111", "positions_angstrom": [[3.617, 1.126, 7.378], [0.24, 1.022, 11.564], [7.782, 0.618, 11.839], [7.916, 0.656, 10.229], [2.63, 7.328, 5.552], [7.132, 5.419, 11.35], [3.057, 1.52, 11.522], [6.095, 4.151, 5.789], [5.874, 8.909, 15.863], [1.507, 3.139, 6.174], [9.418, 0.23, 6.005], [1.801, 8.117, 9.983], [2.141, 4.634, 5.935], [0.182, 6.115, 5.997], [5.998, 2.8, 10.135], [10.441, 2.784, 5.842], [6.279, 2.517, 5.979], [1.749, 6.162, 6.328], [7.219, 9.412, 6.857], [8.988, 1.961, 7.928], [3.51, 0.057, 12.081], [8.587, 2.689, 16.286], [2.459, 2.173, 5.278], [8.832, 9.543, 6.958], [6.228, 4.357, 12.224], [4.526, 8.372, 11.137], [10.26, 7.824, 11.9], [2.27, 8.204, 12.546], [9.32, 8.074, 6.562], [2.61, 7.685, 8.647], [4.846, 8.746, 6.318], [6.202, 2.205, 7.578], [6.778, 5.261, 6.779], [9.75, 6.309, 12.176], [9.443, 6.507, 6.933], [10.336, 1.456, 10.076], [6.788, 1.802, 12.34], [1.699, 2.822, 7.769], [9.465, 6.393, 8.565], [7.808, 2.2, 5.527], [1.125, 8.494, 11.388], [6.059, 6.38, 10.642], [3.26, 8.761, 6.095], [10.228, 3.951, 8.729], [5.09, 1.649, 5.262], [9.194, 1.832, 6.304], [2.968, 1.603, 9.907], [3.739, 8.976, 12.411], [9.324, 9.931, 8.457], [8.098, 4.724, 10.279], [3.969, 6.852, 8.961], [2.619, 8.9, 7.573], [6.53, 4.688, 8.279], [0.815, 10.044, 11.42], [5.773, 2.882, 11.716], [3.077, 2.262, 8.405], [6.088, 8.315, 7.224], [6.265, 6.781, 6.734], [9.569, 5.069, 9.562], [1.544, 1.858, 12.118], [3.602, 1.123, 5.747], [4.202, 2.565, 12.092], [8.343, 5.433, 6.434], [1.749, 6.509, 7.935], [9.331, 0.934, 12.467], [10.374, 5.485, 10.954], [5.746, 3.326, 8.656], [9.129, 0.906, 9.141], [5.15, 7.479, 9.931], [5.972, 8.356, 8.857], [3.092, 10.142, 5.245], [4.138, 3.494, 8.505], [9.257, 0.933, 18.128], [0.348, 8.005, 21.732], [0.396, 9.756, 23.687], [9.466, 9.718, 19.983], [1.762, 9.754, 22.212], [1.674, 7.999, 18.181], [9.51, 2.777, 19.823], [7.011, 2.747, 22.23], [0.218, 8.054, 19.604], [5.6, 1.002, 21.742], [8.113, 2.69, 18.309], [2.898, 9.861, 16.21], [9.603, 4.498, 23.322], [4.259, 6.264, 19.628], [8.455, 9.752, 23.752], [0.172, 4.548, 19.593], [3.932, 1.023, 18.191], [8.122, 4.497, 21.944], [6.825, 4.489, 18.06], [7.011, 6.248, 22.23], [3.198, 9.752, 23.746], [8.457, 6.252, 23.752], [1.762, 2.753, 22.209], [3.472, 6.685, 16.088], [5.484, 8.009, 19.606], [0.215, 0.909, 15.248], [6.757, 2.775, 20.034], [7.014, 9.749, 22.226], [1.518, 9.821, 20.029], [0.777, 7.872, 15.296], [5.641, 2.748, 23.702], [5.595, 4.497, 21.744], [1.761, 6.254, 22.212], [2.877, 8.004, 21.928], [9.503, 6.386, 19.603], [8.126, 7.999, 21.938], [9.601, 8.0, 23.322], [5.44, 4.499, 19.564], [6.753, 6.193, 20.052], [5.597, 7.993, 21.743], [8.456, 2.747, 23.755], [9.603, 1.001, 23.321], [5.642, 6.246, 23.703], [2.906, 9.741, 18.465], [0.346, 4.503, 21.73], [5.383, 1.045, 19.644], [9.575, 8.559, 17.731], [7.028, 7.984, 18.239], [0.398, 2.753, 23.688], [2.847, 2.798, 18.368], [4.242, 2.859, 19.834], [4.344, 4.501, 23.324], [5.64, 9.75, 23.693], [2.837, 6.299, 18.23], [1.506, 6.286, 20.057], [2.879, 1.002, 21.926], [10.381, 5.862, 13.612], [4.344, 8.001, 23.324], [4.064, 4.422, 17.735], [6.752, 9.758, 20.108], [0.101, 1.007, 19.64], [2.875, 4.506, 21.928], [0.397, 6.252, 23.688], [8.046, 9.828, 18.533], [0.35, 1.007, 21.73], [4.346, 1.0, 23.322], [4.219, 8.219, 17.912], [1.52, 2.679, 19.984], [8.128, 1.0, 21.935], [8.012, 6.138, 18.278], [3.199, 2.753, 23.739], [3.198, 6.255, 23.743], [1.551, 6.411, 14.309], [4.426, 8.775, 13.863], [2.988, 5.621, 13.666], [1.762, 0.89, 16.108], [9.376, 4.471, 17.969], [9.635, 7.996, 15.964], [1.629, 4.564, 18.202], [8.13, 6.248, 12.349], [8.711, 6.412, 16.29], [9.702, 4.549, 15.588], [1.346, 5.086, 15.579], [4.283, 9.714, 19.933], [6.932, 9.594, 14.383], [9.014, 1.692, 14.788], [6.772, 0.975, 18.169], [7.345, 0.741, 14.791], [1.417, 0.931, 17.938], [8.526, 8.875, 14.875], [3.435, 4.496, 15.427], [9.378, 3.156, 13.96], [4.171, 8.453, 15.798], [7.186, 9.77, 12.518], [2.645, 2.489, 16.148]]}, "structure_after_r2SCAN": {"cell_angstrom": [10.5, 10.5, 29.0], "elements": "O Si Si O O Si Si O O Si O O O O O O Si Si O O O O O Si O O O O O Si O O Si Si Si O O O O O Si O Si O O Si O Si O O O O O O Si Si Si O Si O Si O O O O O Si Si Si O O O O O O O Hf O O Hf Hf O Hf O Hf O O Hf O O O Hf O O Hf O Hf O O Hf O O O O Hf O O O Hf Hf O O O Hf O Hf O Hf O O O Hf O Hf O Hf O O O Hf O O Hf O O Hf O Hf O O O Hf O O Ti O O Ti O Ti O O O Tb O O Ti Ti O O O O Tb O Ti O O", "tags": "01110110100100100000110011110000010110001101001101000110001101001101100012212112121121211212222111121122221221122221211121122112121112212211212211111111111111111111111", "positions_angstrom": [[3.617, 1.126, 7.378], [0.498, 1.232, 11.415], [8.097, 0.932, 11.86], [8.121, 0.87, 10.265], [2.63, 7.328, 5.552], [7.234, 5.597, 11.442], [3.248, 1.648, 11.503], [6.095, 4.151, 5.789], [6.642, 9.151, 15.36], [1.507, 3.139, 6.174], [9.418, 0.23, 6.005], [1.792, 8.253, 9.929], [2.141, 4.634, 5.935], [0.182, 6.115, 5.997], [6.082, 2.896, 10.156], [10.441, 2.784, 5.842], [6.279, 2.517, 5.979], [1.749, 6.162, 6.328], [7.219, 9.412, 6.857], [8.988, 1.961, 7.928], [3.658, 0.204, 12.152], [9.569, 3.07, 16.173], [2.459, 2.173, 5.278], [8.832, 9.543, 6.958], [6.36, 4.483, 12.317], [4.545, 8.52, 11.042], [10.233, 8.112, 11.772], [2.343, 8.294, 12.432], [9.32, 8.074, 6.562], [2.61, 7.685, 8.647], [4.846, 8.746, 6.318], [6.202, 2.205, 7.578], [6.778, 5.261, 6.779], [9.883, 6.569, 12.151], [9.443, 6.507, 6.933], [10.64, 1.293, 9.873], [6.956, 1.956, 12.383], [1.699, 2.822, 7.769], [9.465, 6.393, 8.565], [7.808, 2.2, 5.527], [1.154, 8.694, 11.321], [6.087, 6.511, 10.773], [3.26, 8.761, 6.095], [10.272, 3.842, 9.087], [5.09, 1.649, 5.262], [9.194, 1.832, 6.304], [3.135, 1.579, 9.897], [3.821, 9.104, 12.341], [9.324, 9.931, 8.457], [8.145, 4.901, 10.356], [3.969, 6.852, 8.961], [2.619, 8.9, 7.573], [6.53, 4.688, 8.279], [1.036, 10.236, 11.597], [5.932, 3.019, 11.732], [3.077, 2.262, 8.405], [6.088, 8.315, 7.224], [6.265, 6.781, 6.734], [9.645, 5.112, 9.62], [1.75, 2.103, 11.987], [3.602, 1.123, 5.747], [4.371, 2.684, 12.117], [8.343, 5.433, 6.434], [1.749, 6.509, 7.935], [9.64, 1.372, 12.357], [10.462, 5.716, 10.952], [5.746, 3.326, 8.656], [9.27, 0.927, 9.101], [5.154, 7.5, 9.93], [5.972, 8.356, 8.857], [3.092, 10.142, 5.245], [4.138, 3.494, 8.505], [10.452, 1.413, 17.999], [1.588, 8.49, 21.561], [1.636, 10.241, 23.515], [10.693, 10.191, 19.831], [3.002, 10.239, 22.04], [2.85, 8.461, 18.025], [10.734, 3.261, 19.679], [8.251, 3.232, 22.059], [1.428, 8.52, 19.441], [6.84, 1.487, 21.57], [9.29, 3.16, 18.201], [3.894, 10.31, 16.083], [10.843, 4.983, 23.151], [5.487, 6.747, 19.515], [9.695, 10.237, 23.581], [1.387, 5.015, 19.393], [5.12, 1.491, 18.016], [9.362, 4.982, 21.772], [8.01, 4.972, 17.923], [8.251, 6.733, 22.059], [4.438, 10.237, 23.575], [9.697, 6.736, 23.581], [3.002, 3.238, 22.038], [4.457, 6.968, 16.017], [6.666, 8.487, 19.417], [1.245, 1.423, 15.133], [7.973, 3.244, 19.883], [8.254, 10.234, 22.054], [2.745, 10.3, 19.869], [1.826, 8.059, 15.148], [6.881, 3.232, 23.531], [6.835, 4.982, 21.572], [3.001, 6.739, 22.04], [4.117, 8.489, 21.756], [10.732, 6.845, 19.453], [9.365, 8.484, 21.767], [10.841, 8.485, 23.15], [6.616, 4.967, 19.401], [7.974, 6.695, 19.895], [6.837, 8.478, 21.572], [9.696, 3.232, 23.584], [10.843, 1.486, 23.15], [6.882, 6.731, 23.531], [4.092, 10.211, 18.282], [1.585, 4.988, 21.559], [6.574, 1.509, 19.473], [10.757, 8.961, 17.612], [8.188, 8.491, 18.044], [1.638, 3.238, 23.516], [4.067, 3.279, 18.19], [5.458, 3.301, 19.692], [5.584, 4.986, 23.153], [6.88, 10.235, 23.522], [4.047, 6.744, 18.111], [2.734, 6.733, 19.891], [4.119, 1.487, 21.754], [10.79, 6.307, 13.5], [5.584, 8.485, 23.153], [5.256, 4.893, 17.687], [7.976, 10.228, 19.956], [1.316, 1.49, 19.48], [4.115, 4.991, 21.757], [1.637, 6.736, 23.517], [9.263, 10.299, 18.398], [1.59, 1.492, 21.559], [5.585, 1.485, 23.151], [5.344, 8.637, 17.738], [2.748, 3.182, 19.807], [9.368, 1.485, 21.764], [9.191, 6.619, 18.17], [4.438, 3.238, 23.567], [4.438, 6.74, 23.572], [2.159, 6.714, 13.879], [4.491, 8.817, 13.779], [3.709, 6.091, 13.348], [2.815, 1.381, 15.949], [10.527, 4.934, 17.81], [10.72, 8.387, 15.853], [2.789, 5.043, 17.949], [8.275, 6.398, 12.456], [9.692, 6.898, 16.163], [10.511, 4.943, 15.407], [2.127, 5.336, 15.155], [5.5, 10.184, 19.742], [7.993, 9.983, 14.411], [9.94, 2.061, 14.67], [7.964, 1.422, 18.024], [8.226, 1.176, 14.782], [2.581, 1.395, 17.79], [9.702, 9.479, 14.876], [4.262, 4.969, 15.086], [10.177, 3.499, 13.789], [4.917, 8.748, 15.551], [7.774, 10.024, 12.602], [3.744, 2.95, 15.998]]}, "notes_on_the_results": {"known_limit": "Where our DFT code holds a lanthanide's 4f shell in the core, it uses pslibrary's PAW files with an added f projector. That projector was set by agreement with VASP, so a repeat in VASP isn't wholly independent. "}, "run_times": ["melt and quench of 2 cells with the learned potential PET-MAD, 64 runs (167 atoms): 2,082 to 5,155 s each on 4 vCPUs (AMD EPYC, Intel Xeon).", "r²SCAN relaxation in our DFT code, 128 runs (167 atoms): 120 to 1,335 s each on 16 vCPUs (AMD EPYC, Intel Xeon).", "HSE06 single point in our DFT code, 4 runs (167 atoms): 457 to 1,070 s each on 16 vCPUs (AMD EPYC, Intel Xeon)."]}